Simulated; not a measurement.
{"formula": "RbFeIO6", "space_group": "P312", "property": "band gap", "method": {"name": "HSE06, without phonons or spin–orbit coupling, but for the values that name the coupling", "program": "dft", "known_error": "In our tests on 44 magnetic insulators of 3d metals, HSE06 missed the measured gap, mostly an edge of absorption, by 0.7 eV on average, and was usually too wide."}, "notes": ["The least direct gap is taken within one spin.", "HSE06's band edges were sought on its k-mesh, at points where the ground state's bands lie at or near their edges, and where its own levels pointed to a narrower gap. So a place that symmetry doesn't fix is usually taken from those bands, and is only rough.", "Excitations within a partly filled d shell can absorb light far below this gap.", "That is with the moments along c, and is only an estimate, since a magnet's band edges may be other states in the two methods.", "Coordinates of k are in the reciprocal axes of the conventional cell.", "The remaining notes are on the crystal's structure and ground state.", "r²SCAN can choose the wrong magnetic order, or give one to a crystal that really has none."], "caution": "The crystal's structure or ground state is in some doubt; see the notes after the results.", "structure": {"cell": {"a": 5.016, "c": 6.394}, "sites": [["Rb", "1a", 0, 0, 0], ["Fe", "1d", "1/3", "2/3", 0.5], ["I", "1f", "2/3", "1/3", 0.5], ["O", "6l", 0.3856, -0.0027, 0.6672]], "relaxed_in": "r²SCAN", "starting_structure": "a calculated one, made by putting other elements into a structure from the Materials Project or the Crystallography Open Database and relaxing it with the learned potential PET-OMat"}, "values": {"band_gap_eV": 3.15, "gap_type": "between opposite spins", "valence_top_at": "near k = (0.33, 0.33, 0.37)", "conduction_bottom_at": "near k = (0.33, 0.33, 0.45)", "least_direct_gap_eV": 3.43, "least_direct_gap_at": "near k = (0.33, 0.33, 0.45)", "band_gap_with_spin_orbit_eV": 3.12}, "ground_state": {"method": "r²SCAN", "program": "dft", "energy_above_hull_meV_per_atom": 16, "band_gap_eV": 0.93, "band_gap_with_spin_orbit_eV": 0.9, "magnetic_order": "ferromagnetic", "kind_of_order_is_decided_in_this_method": false}, "notes_on_the_results": {"notes": ["The valence top is in the minority spin, and the conduction bottom in the other.", "At their nearest, the two edges' k-points lie 0.08 Å⁻¹ apart.", "The gap with spin–orbit coupling is HSE06's, less the 0.03 eV that the coupling takes from the gap in r²SCAN on this structure.", "The remaining notes are on the crystal's structure and ground state.", "The magnetic order is undecided, since the lowest states are too close to rank with confidence.", "The search for the ground state also went on from the structure and moments of another calculation of this crystal, which had ended lower than its usual starts, and whose times aren't counted here. That calculation began from the same starting structure."]}, "run_times": {"this_property": ["HSE06 single point with band energies (9 atoms, 4×4×4 k-mesh, bands at 2 k-points, spin-polarised): 35 s on 16 vCPUs (Intel Xeon).", "PBEsol+U single point (9 atoms, 3×3×3 k-mesh, spin-polarised): 5 s on 4 vCPUs (Intel Xeon).", "PBEsol+U single point (9 atoms, 3×3×3 k-mesh, spin-polarised): 6 s on 16 vCPUs (Intel Xeon).", "PBEsol+U search for the lowest filling of the orbitals (9 atoms, 3×3×3 k-mesh, spin-polarised, light settings): 21 s on 4 vCPUs (Intel Xeon).", "HSE06 single point with band energies (9 atoms, 4×4×4 k-mesh, bands at 2 k-points, spin-polarised): 4.4 min on 16 vCPUs (Intel Xeon).", "Together these used 83 vCPU-minutes."]}}